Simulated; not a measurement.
{"formula": "Li3NbS4", "space_group": "I-43m", "property": "refractive index and optical absorption", "method": {"name": "r²SCAN by independent particles, moved to HSE06's gap, without excitons, local fields, phonons or spin–orbit coupling", "program": "our DFT code", "known_error": "In our tests on 54 crystals with direct gaps over 1.2 eV, it missed the refractive index measured below the gap by 3% on average, while Abbe numbers were about a quarter too high, and absorption near the edge was often only half the measured."}, "notes": ["The onsets share the error of HSE06's gap. In our tests on 150 semiconductors to which it gave 1 to 4 eV, HSE06 missed the measured gap by 0.3 eV on average, and was up to about 1 eV too narrow in ionic ones.", "The remaining notes are on the crystal's structure and ground state.", "The gap in r²SCAN is typically 20 to 30% too narrow, by our tests."], "caution": "Some of these results are doubtful; see the notes after them.", "structure": {"cell": {"a": 10.321}, "sites": [["Li", "24g", 0.1305, 0.1305, 0.3694], ["Nb", "8c", 0.3594, 0.3594, 0.3594], ["S", "8c", 0.114, 0.114, 0.114], ["S", "24g", 0.1206, 0.1206, 0.6363]], "relaxed_in": "r²SCAN", "starting_structure": "a calculated one from the Materials Project"}, "values": {"refractive_index_at_long_wavelengths": 2.74, "electronic_permittivity": 7.48, "refractive_index_at_589_nm": 3.19, "abbe_number": null, "onset_of_direct_absorption_at_1_per_μm_eV": 2.36, "onset_above_band_gap_eV": 0.09, "onset_of_direct_absorption_at_10_per_μm_eV": 2.56, "direct_absorption_at_589_nm_per_μm": 0, "efficiency_of_an_ideal_solar_cell_0.5_μm_thick_by_direct_absorption_percent": 15.0}, "ground_state": {"method": "r²SCAN", "program": "our DFT code", "energy_above_hull_meV_per_atom": 0, "magnetic_order": "none"}, "notes_on_the_results": {"notes": ["Every transition is moved up by 0.55 eV, which makes the least direct gap 2.28 eV, as in HSE06. That is also its band gap, to within 0.02 eV.", "The transition across r²SCAN's least direct gap, at Γ, is weak: its Kane energy 2|p|²/m is 0.03 eV, as a mean over polarisations. Several states lie at each end, and the Kane energy is summed over those at one end. The first transition at that point whose mean Kane energy is 1 eV or more lies 0.07 eV higher.", "Up to 9 eV, the mean ε₂, smoothed by 0.1 eV, has peaks of 9.2 at 3.1 eV, 8.6 at 4.0 eV and 8.4 at 5.7 eV.", "The index rises by 0.8704 from 656 to 486 nm, for an Abbe number of 2.5, which doesn't count, since the crystal absorbs at or near those wavelengths.", "Sunlight (AM1.5G) offers 9.4 mA/cm² above the band gap of 2.27 eV, of which a film 500 nm thick on a mirror, with no reflection at its front, absorbs 8.2. With only the radiative loss of a perfect absorber with that gap, a film's efficiency would be 15.0%.", "The remaining notes are on the crystal's structure and ground state.", "Only estimates put some other structures of this formula higher, so one may still be lower. They rest partly on a stored DFT result in ABINIT's r²SCAN, shifted by a fit to the scale of our DFT code's r²SCAN, and partly on a structure that a learned potential relaxed, and DFT didn't."]}, "run_times": {"this_property": ["Our DFT code, HSE06 single point with band energies (32 atoms, 3×3×3 k-mesh, bands at 5 k-points): 1.8 min on 16 vCPUs (Intel Xeon).", "Our DFT code, r²SCAN single point with independent-particle optics (32 atoms, 32 k-points, 222 bands, k·p interpolation between the k-points): 2.2 min on 4 vCPUs (Intel Xeon).", "Our DFT code, r²SCAN single point with independent-particle optics (32 atoms, 32 k-points, 1 k-point for the optics, 69 empty bands): 39 s on 4 vCPUs (Intel Xeon).", "Together these used 40 vCPU-minutes."]}}